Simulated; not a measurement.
{"material": "amorphous SiO₂/largely crystalline HfO₂ with an oxide layer of 50% La and 50% W, at 10.9×10¹⁴ cations/cm²", "family": "thinner and thicker dipole layers between amorphous silica and largely crystalline hafnia", "design": {"dopant": "W", "codopant": "La", "share": 50, "cations": 12}, "added_cations_1e14_per_cm2": {"La": 5.44, "W": 5.44}, "method": "Learned potentials made this structure. NEP89 quenched the two films, and PET-MAD relaxed them, and then, with every mass set to 25 u, melted the middle of the stack at 5000 K, held it at 3200 K for 4.5 ps, cooled it to 1400 K in 9 ps and then to 100 K, and relaxed it. r²SCAN at 500 eV (PAW, Γ point, dipole correction) then relaxed it for up to 12 steps, towards 0.12 eV/Å. Atoms tagged 0 stayed where the potentials put them, and those tagged 2 moved as one body. The undoped stacks' and crystalline oxides' values were calculated beforehand in the DFT code, with the same PAW files. A threshold shift is the vacuum step of a blank, which is the same stack with a layer of HfO₂, less this stack's. The blank's layer has as many cations as this one. What HSE06 adds to the blank is taken from a blank with eight. No cell was tested for whether bonds still join the silica to the hafnia.", "check_against_measurements": "At this dose the method failed its check. With La, Al and Y, mean shifts from the blank were 0.37 V off, where predicting no shift gives 0.29, though the three came out in the measured order. From the stack with no layer, which wasn't the check's zero, they were 0.20 V off. The measured values were interpolated or scaled from other doses, and the other elements and quantities are unchecked at this one. Measured with La alone, in other stacks: −55 mV for each 10¹⁴/cm² (Suarez-Segovia et al., IEEE Electron Device Letters), and −0.35 V from a cap of unknown dose (Sato et al., VLSI Symposium 2008). No measured shift was compared for W.", "limits": "There is no silicon channel, gate metal or fixed charge, and the layer was put at the interface by hand. The potentials have no explicit long-range electrostatics. PET-MAD's energies favour large dipoles more than r²SCAN's do, so it probably exaggerates differences between layers. The slab's free faces can set its gap. The melt's height is fixed by an assumed volume for each oxide, which the added thickness mostly repeats.", "note": "This is one small glass. Its step scatters from glass to glass by 0.6 to 1.2 V, depending on the layer, so only the mean of many is a prediction. A state's shares are as the DFT code divides it among the atoms, and another division would give other shares.", "zero_of_the_shifts": "The blank only adds HfO₂ to HfO₂, which should shift nothing, yet its vacuum step lies 0.41 ± 0.05 V from that of the stack with no layer, for an unknown cause. So the zero of these shifts is unsure by about that much, and those from the blank were mostly more negative than the measured ones.", "threshold_shift_of_all_cells_V": {"mean": -0.725, "standard_error": 0.071, "cells": 125, "mean_from_the_stack_with_no_layer": -0.318}, "r2SCAN": {"vacuum_step_hafnia_less_silica_eV": -1.069, "slab_gap_eV": 2.809, "highest_filled_state_shares": {"O": 0.94, "Si": 0.0, "Hf": 0.05, "La": 0.0, "W": 0.0}, "lowest_empty_state_shares": {"O": 0.38, "Si": 0.01, "Hf": 0.0, "La": 0.05, "W": 0.56}, "threshold_shift_V": -0.741, "largest_force_left_eV_per_angstrom": 0.431, "dopants": {"La": {"effective_coordination_number": 5.31, "oxygen_bond_angstrom": 2.423, "share_of_its_oxygens_on_Si": 0.31, "share_of_its_oxygens_on_Hf": 0.31}, "W": {"effective_coordination_number": 4.54, "oxygen_bond_angstrom": 1.835, "share_of_its_oxygens_on_Si": 0.14, "share_of_its_oxygens_on_Hf": 0.39}}, "Si_O_Si_bridges": 43, "oxygens_on_one_Si": 10, "O_O_bonds": 0}, "structure_from_the_learned_potentials": {"cell_angstrom": [10.5, 10.5, 32.0], "elements": "O Si Si Si O O O Si O O O Si Si O Si O Si Si Si O Si O O Si O O O Si Si O O O O O Si O O Si O O Si O O O O Si O O Si O O O O Si O Si O O O Si Si O O Si O O O O O O O O Hf O O Hf O O O O Hf O O Hf Hf O Hf O O O Hf O Hf O O O O O Hf O Hf O O O Hf O O Hf O O Hf Hf O O Hf O O O O Hf Hf O O O O Hf O Hf O O Hf O O O Hf O O O Hf O Hf O O Hf O O La O La La La O O W O La O O O O W O W O O O O La O O O O O O O O W O W O O W O", "tags": "111000111110010001101110010110011100010110000011001010110000011100100001212122111212211222111112212121112212111121222211221111222212112222221121111111111111111111111111111111111111111", "positions_angstrom": [[9.413, 5.917, 15.665], [4.244, 3.48, 11.539], [6.389, 7.375, 9.212], [1.159, 3.825, 6.027], [6.919, 7.622, 6.042], [6.469, 1.469, 6.264], [10.487, 4.264, 10.014], [0.068, 4.88, 11.505], [9.992, 10.102, 12.319], [7.684, 10.48, 16.049], [5.379, 8.33, 10.016], [8.874, 3.632, 6.352], [10.361, 4.846, 8.528], [1.532, 1.047, 12.915], [3.841, 4.795, 5.831], [1.033, 4.197, 7.614], [7.846, 0.888, 6.941], [8.183, 1.109, 10.044], [3.951, 9.137, 10.116], [4.77, 3.497, 5.432], [7.905, 6.525, 11.671], [7.642, 10.38, 11.058], [9.225, 1.359, 14.824], [8.081, 8.376, 6.926], [1.217, 0.791, 8.264], [9.027, 5.354, 11.837], [1.856, 8.238, 7.444], [1.095, 10.18, 12.171], [0.439, 0.017, 9.394], [8.982, 2.022, 6.646], [10.392, 9.069, 8.896], [6.941, 6.117, 12.902], [1.628, 8.703, 12.678], [9.987, 4.7, 18.025], [2.26, 1.358, 7.161], [3.602, 4.779, 7.43], [3.718, 9.927, 8.654], [8.516, 9.543, 12.127], [2.317, 4.683, 5.238], [7.843, 9.816, 13.59], [8.815, 10.265, 14.875], [7.567, 8.204, 8.486], [1.594, 2.268, 6.012], [10.159, 4.002, 5.401], [4.715, 6.122, 5.509], [6.066, 3.047, 6.315], [1.014, 6.209, 11.637], [7.796, 2.475, 10.756], [0.318, 7.854, 7.92], [0.245, 6.421, 8.693], [9.794, 0.972, 9.973], [8.157, 9.908, 6.385], [2.779, 3.248, 12.148], [4.162, 3.597, 8.372], [0.308, 3.613, 12.496], [2.164, 7.377, 11.836], [7.372, 3.883, 5.79], [3.384, 2.216, 7.973], [7.768, 0.681, 8.527], [3.17, 9.232, 7.278], [5.41, 7.195, 6.519], [4.094, 3.844, 9.959], [7.095, 6.36, 10.28], [1.576, 2.706, 13.086], [5.585, 6.609, 8.034], [2.811, 0.039, 6.384], [1.466, 10.275, 10.611], [9.612, 7.793, 6.799], [8.996, 4.578, 7.675], [4.389, 8.449, 6.587], [5.712, 3.369, 7.887], [2.856, 7.905, 10.461], [4.077, 0.096, 26.333], [5.532, 3.264, 21.614], [5.549, 0.097, 24.948], [2.292, 0.064, 22.392], [2.784, 8.853, 26.705], [8.069, 7.095, 24.754], [9.042, 2.243, 22.616], [5.372, 7.11, 20.998], [1.202, 3.394, 19.613], [8.072, 3.596, 24.755], [1.374, 8.894, 23.194], [4.077, 3.596, 26.336], [6.661, 5.349, 25.24], [4.055, 1.189, 22.42], [9.997, 6.297, 19.485], [5.544, 7.097, 24.946], [10.478, 1.846, 26.756], [10.477, 8.847, 26.758], [5.615, 10.355, 22.377], [1.253, 5.127, 23.129], [9.937, 4.124, 22.694], [10.024, 9.304, 15.172], [2.819, 7.102, 21.612], [2.824, 0.097, 24.747], [5.225, 8.845, 26.761], [9.088, 8.737, 22.542], [9.329, 3.596, 26.336], [3.311, 7.349, 18.683], [1.41, 5.35, 25.234], [2.631, 3.16, 20.874], [9.508, 6.062, 22.776], [6.535, 1.867, 14.401], [1.414, 1.848, 25.233], [0.293, 7.099, 24.943], [8.176, 6.59, 20.382], [6.664, 1.846, 25.241], [7.398, 5.452, 17.745], [10.339, 4.352, 20.773], [4.602, 6.874, 22.895], [7.888, 7.158, 22.374], [5.549, 3.597, 24.949], [6.489, 5.86, 23.076], [1.413, 8.849, 25.232], [0.298, 0.098, 24.942], [10.476, 5.348, 26.759], [5.222, 5.348, 26.762], [7.621, 0.455, 21.453], [3.44, 3.183, 22.639], [9.327, 7.097, 26.336], [8.075, 0.09, 24.755], [4.018, 9.089, 22.502], [2.216, 3.676, 17.861], [6.502, 1.637, 23.204], [9.201, 0.152, 22.735], [2.822, 3.599, 24.752], [9.332, 0.094, 26.335], [8.035, 5.349, 26.709], [8.038, 1.849, 26.71], [3.814, 8.41, 20.362], [2.782, 5.352, 26.705], [2.471, 9.89, 20.439], [8.969, 2.764, 16.93], [6.662, 8.847, 25.239], [2.817, 7.106, 24.75], [0.296, 3.599, 24.943], [2.785, 1.849, 26.704], [4.074, 7.098, 26.334], [5.226, 1.846, 26.762], [0.97, 7.086, 22.448], [0.292, 7.636, 20.698], [8.035, 8.846, 26.712], [6.705, 0.409, 19.079], [4.003, 5.069, 22.88], [6.471, 1.752, 17.352], [0.739, 7.572, 15.977], [7.613, 3.853, 15.344], [7.197, 3.474, 12.705], [0.864, 2.132, 16.539], [6.238, 5.157, 20.057], [6.507, 8.678, 23.138], [4.051, 10.132, 11.346], [7.227, 2.521, 21.683], [3.219, 6.64, 12.828], [5.256, 0.142, 13.106], [5.01, 5.961, 14.943], [0.301, 0.27, 21.619], [8.374, 10.123, 18.852], [2.407, 5.921, 16.457], [7.534, 1.91, 15.937], [0.475, 1.718, 18.87], [8.641, 4.737, 16.744], [3.223, 8.406, 15.905], [5.238, 2.282, 11.953], [5.363, 8.205, 13.32], [1.566, 5.546, 19.39], [0.172, 9.904, 19.397], [1.689, 1.944, 23.156], [4.546, 4.933, 18.432], [4.943, 9.986, 17.821], [5.453, 9.907, 20.395], [7.108, 2.307, 19.84], [2.001, 0.009, 17.213], [10.376, 7.644, 18.059], [7.955, 4.172, 21.683], [2.915, 5.575, 18.11], [1.688, 2.977, 14.64], [5.029, 6.461, 13.327], [4.05, 0.473, 15.208], [8.559, 7.978, 11.783], [3.613, 9.963, 16.597], [5.01, 4.751, 12.252]]}, "structure_after_r2SCAN": {"cell_angstrom": [10.5, 10.5, 32.0], "elements": "O Si Si Si O O O Si O O O Si Si O Si O Si Si Si O Si O O Si O O O Si Si O O O O O Si O O Si O O Si O O O O Si O O Si O O O O Si O Si O O O Si Si O O Si O O O O O O O O Hf O O Hf O O O O Hf O O Hf Hf O Hf O O O Hf O Hf O O O O O Hf O Hf O O O Hf O O Hf O O Hf Hf O O Hf O O O O Hf Hf O O O O Hf O Hf O O Hf O O O Hf O O O Hf O Hf O O Hf O O La O La La La O O W O La O O O O W O W O O O O La O O O O O O O O W O W O O W O", "tags": "111000111110010001101110010110011100010110000011001010110000011100100001212122111212211222111112212121112212111121222211221111222212112222221121111111111111111111111111111111111111111", "positions_angstrom": [[8.903, 6.136, 15.624], [4.271, 3.488, 11.525], [6.382, 7.39, 9.219], [1.159, 3.825, 6.027], [6.919, 7.622, 6.042], [6.469, 1.469, 6.264], [10.479, 4.271, 10.013], [0.075, 4.918, 11.489], [9.963, 10.109, 12.351], [7.592, 10.993, 15.997], [5.364, 8.35, 10.001], [8.874, 3.632, 6.352], [10.361, 4.846, 8.528], [1.488, 1.084, 12.894], [3.841, 4.795, 5.831], [1.033, 4.197, 7.614], [7.846, 0.888, 6.941], [8.184, 1.114, 10.038], [3.933, 9.139, 10.103], [4.77, 3.497, 5.432], [7.878, 6.54, 11.746], [7.634, 10.401, 11.064], [8.671, 1.986, 14.304], [8.081, 8.376, 6.926], [1.217, 0.791, 8.264], [9.047, 5.407, 11.834], [1.856, 8.238, 7.444], [1.066, 10.21, 12.17], [0.428, 0.021, 9.388], [8.982, 2.022, 6.646], [10.392, 9.069, 8.896], [6.958, 6.037, 12.973], [1.592, 8.724, 12.658], [9.449, 4.9, 18.012], [2.26, 1.358, 7.161], [3.602, 4.779, 7.43], [3.718, 9.927, 8.654], [8.47, 9.601, 12.186], [2.317, 4.683, 5.238], [7.798, 10.0, 13.627], [8.662, 10.917, 14.741], [7.567, 8.204, 8.486], [1.594, 2.268, 6.012], [10.159, 4.002, 5.401], [4.715, 6.122, 5.509], [6.066, 3.047, 6.315], [1.008, 6.252, 11.592], [7.819, 2.511, 10.689], [0.318, 7.854, 7.92], [0.245, 6.421, 8.693], [9.79, 0.973, 9.97], [8.157, 9.908, 6.385], [2.819, 3.208, 12.148], [4.162, 3.597, 8.372], [0.352, 3.674, 12.485], [2.149, 7.413, 11.808], [7.372, 3.883, 5.79], [3.384, 2.216, 7.973], [7.768, 0.681, 8.527], [3.17, 9.232, 7.278], [5.41, 7.195, 6.519], [4.074, 3.876, 9.95], [7.087, 6.429, 10.335], [1.591, 2.732, 13.082], [5.585, 6.609, 8.034], [2.811, 0.039, 6.384], [1.436, 10.286, 10.613], [9.612, 7.793, 6.799], [8.996, 4.578, 7.675], [4.389, 8.449, 6.587], [5.712, 3.369, 7.887], [2.823, 7.929, 10.419], [3.255, 0.45, 26.29], [4.78, 3.519, 21.385], [4.728, 0.451, 24.905], [1.445, 0.417, 22.37], [1.963, 9.207, 26.662], [7.248, 7.449, 24.711], [8.248, 2.508, 22.579], [4.508, 7.491, 21.001], [0.406, 3.742, 19.473], [7.251, 3.95, 24.712], [0.613, 9.243, 23.173], [3.256, 3.95, 26.293], [5.84, 5.703, 25.197], [3.202, 1.566, 22.414], [9.155, 6.608, 19.409], [4.723, 7.451, 24.903], [9.656, 2.2, 26.713], [9.656, 9.202, 26.716], [4.762, 10.719, 22.351], [0.452, 5.499, 23.079], [9.172, 4.401, 22.604], [10.008, 10.268, 15.297], [1.939, 7.478, 21.634], [2.002, 0.451, 24.705], [4.403, 9.199, 26.718], [8.529, 8.926, 22.706], [8.507, 3.95, 26.294], [2.476, 7.78, 18.633], [0.589, 5.705, 25.191], [1.768, 3.502, 20.812], [8.649, 6.291, 22.781], [6.028, 2.063, 14.409], [0.593, 2.202, 25.19], [-0.528, 7.454, 24.9], [7.387, 6.96, 20.419], [5.843, 2.2, 25.198], [7.025, 5.833, 17.872], [9.552, 4.712, 20.681], [3.706, 7.205, 22.88], [7.104, 7.517, 22.411], [4.727, 3.951, 24.906], [5.68, 6.228, 23.023], [0.592, 9.203, 25.189], [-0.524, 0.452, 24.9], [9.654, 5.702, 26.716], [4.401, 5.702, 26.719], [6.774, 0.644, 21.474], [2.541, 3.523, 22.577], [8.505, 7.451, 26.293], [7.254, 0.444, 24.713], [3.208, 9.442, 22.52], [1.586, 4.044, 17.833], [5.694, 2.003, 23.139], [8.348, 0.398, 22.746], [2.0, 3.953, 24.709], [8.51, 0.448, 26.292], [7.214, 5.703, 26.667], [7.216, 2.203, 26.668], [2.945, 8.742, 20.37], [1.96, 5.707, 26.662], [1.637, 10.248, 20.449], [8.473, 3.016, 16.808], [5.841, 9.201, 25.196], [1.996, 7.46, 24.707], [-0.525, 3.953, 24.901], [1.964, 2.204, 26.662], [3.252, 7.453, 26.291], [4.404, 2.2, 26.719], [0.017, 7.472, 22.44], [-0.549, 7.925, 20.617], [7.214, 9.2, 26.669], [5.95, 0.536, 19.059], [3.235, 5.369, 22.74], [5.793, 1.934, 17.307], [0.073, 8.003, 15.954], [6.904, 4.162, 15.497], [7.27, 3.396, 12.69], [0.498, 2.391, 16.425], [5.443, 5.572, 20.11], [5.785, 9.085, 23.102], [3.98, 10.153, 11.317], [6.454, 2.798, 21.582], [3.239, 6.697, 12.757], [5.176, 0.155, 13.054], [4.871, 6.166, 14.947], [-0.573, 0.552, 21.599], [7.589, 10.189, 18.91], [1.59, 6.298, 16.433], [6.908, 2.233, 15.971], [-0.143, 1.993, 18.723], [8.106, 5.009, 16.739], [2.52, 8.654, 15.857], [5.283, 2.283, 11.844], [5.452, 8.195, 13.117], [0.837, 5.908, 19.368], [-0.605, 10.238, 19.383], [0.799, 2.326, 23.101], [3.827, 5.426, 18.387], [4.629, 9.962, 17.685], [4.551, 10.276, 20.369], [6.518, 2.426, 19.785], [1.889, 0.54, 17.172], [9.626, 7.954, 17.969], [7.186, 4.446, 21.578], [2.153, 5.965, 18.084], [1.69, 3.01, 14.632], [5.029, 6.474, 13.287], [3.861, 0.436, 15.04], [8.471, 8.012, 11.968], [3.263, 10.12, 16.487], [4.993, 4.762, 12.262]]}, "run_times": ["melt and quench of 2 cells with the learned potential PET-MAD, 64 runs (183 atoms): 2,870 to 6,989 s each on 4 vCPUs (AMD EPYC, Intel Xeon).", "r²SCAN relaxation, 127 runs (183 atoms): 169 to 1,057 s each on 16 vCPUs (AMD EPYC, Intel Xeon).", "HSE06 single point, 3 runs (183 atoms): 567 to 1,254 s each on 16 vCPUs (AMD EPYC, Intel Xeon)."]}